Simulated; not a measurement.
{"formula": "TiBr2F", "space_group": "Immm", "property": "electric field gradients and quadrupole couplings", "method": {"name": "r²SCAN+U+rVV10 (U = 1.4 eV on Ti)", "program": "dft", "known_error": "In our tests on 74 crystals, none a known magnet or with a U, 83 quadrupole couplings lay typically 10% from the measured ones, but small ones can be far off, and in four salts with nearly degenerate d orbitals Fe's Mössbauer splittings were mostly 1.6 to 3 times too large."}, "notes": ["The gradients are for atoms at rest. Vzz is the tensor's principal value of largest size. A coupling is the size of eQVzz/h, for the isotope's tabulated quadrupole moment Q (Stone, IAEA, INDC(NDS)-0833, 2021).", "The gradients are those of the magnetic state, whose order, uneven filling of the orbitals or slight distortion can give a site a gradient or an asymmetry that the structure's symmetry forbids. Where it makes a site's atoms differ, the largest is given. An NQR line leaves out the hyperfine field of that order, which would split it.", "The remaining notes are on the crystal's structure and ground state.", "In our tests on five chlorides and bromides, the gap in r²SCAN with a U was up to 1.5 eV too narrow. We have tested no fluoride, whose gap may be several eV too narrow.", "r²SCAN+U+rVV10 can choose the wrong magnetic order, or give one to a crystal that really has none.", "A U can give moments to a compound with one d electron that really has none, as it does the metal SrVO₃, and VO₂, whose ions really pair."], "caution": "The crystal's structure or ground state is in some doubt; see the notes after the results.", "structure": {"cell": {"a": 3.702, "b": 3.902, "c": 12.842}, "sites": [["Ti", "2a", 0, 0, 0], ["Br", "4j", 0.5, 0, 0.1413], ["F", "2d", 0.5, 0, 0.5]], "relaxed_in": "r²SCAN+U+rVV10 (U = 1.4 eV on Ti)", "starting_structure": "a calculated one, made by putting other elements into a structure from the Materials Project or the Crystallography Open Database and relaxing it with the learned potential PET-OMat"}, "values": {"sites": {"Ti": {"Vzz_1e21_V_per_m2": 5.06, "asymmetry": 0.04, "isotope": "49Ti", "quadrupole_coupling_size_MHz": 30.2, "highest_NQR_line_MHz": 6.48}, "Br": {"Vzz_1e21_V_per_m2": -14.2, "asymmetry": 0.3, "Vzz_axis": "along b", "isotope": "79Br", "quadrupole_coupling_size_MHz": 106, "highest_NQR_line_MHz": 53.7}, "F": {"Vzz_1e21_V_per_m2": 8.37, "asymmetry": 0.03}}}, "ground_state": {"method": "r²SCAN+U+rVV10", "program": "dft", "energy_above_hull_meV_per_atom": 0, "magnetic_order": "antiferromagnetic"}, "notes_on_the_results": {"notes": ["By Löwdin's projections, Br's p orbital along the axis of Vzz holds 1.89 electrons, and the two across it 1.76 each on average. These counts move charge from anions to cations, so they compare only between sites with like neighbours, and to about 0.03 electron. In our tests an imbalance of under 0.2 electron followed the gradient poorly.", "The remaining notes are on the crystal's structure and ground state.", "Learned potentials relaxed some other structures of this formula and put them higher, and DFT didn't calculate them, so one may still be lower.", "The electrons with a U may settle in several states, and this is the lowest that a search found in this cell."]}, "run_times": {"this_property": ["r²SCAN+U+rVV10 single point with electric field gradients (8 atoms, 240 k-points, spin-polarised): 10 s on 16 vCPUs (AMD EPYC).", "r²SCAN+U+rVV10 single point (8 atoms, 240 k-points, spin-polarised): 19 s on 16 vCPUs (Intel Xeon).", "Together these used 7.7 vCPU-minutes."]}}